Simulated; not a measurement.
{"formula": "TiNiSb", "space_group": "F-43m", "property": "relaxed structure and ground state", "method": {"name": "MS2", "program": "VASP 6.6.1", "in_general": "The crystal is relaxed with density functional theory in VASP, a plane-wave PAW code, using MS2, a meta-GGA functional, with spin. DFT starts from a learned potential's guess (PET-MAD or PET-OMat) where that lies near the starting structure, and from the starting structure too where the guess goes far. A few collinear magnetic orders are tried wherever a moment survives, and the relaxation keeps the starting symmetry unless such an order lowers it. All this is at 0 K, for perfectly ordered crystals, without zero-point energy, spin–orbit coupling, a Hubbard U or long-range dispersion forces. VASP gives the energies, forces and stresses, and our own optimiser moves the atoms and the cell, with the stress corrected for the finite cutoff. In our tests, runs on one structure settled in states up to 0.17 eV per atom apart, and volumes were up to 8% too small."}, "values": {"volume_Å3_per_atom": 17.02, "density_g_per_cm3": 7.42, "formation_energy_eV_per_atom": -0.526, "band_gap_eV": 0.0, "magnetic_order": "none"}, "structure": {"cell": {"a": 5.889}, "sites": [["Ti", "4a", 0, 0, 0], ["Ni", "4c", 0.25, 0.25, 0.25], ["Sb", "4b", 0.5, 0.5, 0.5]], "relaxed_in": "MS2", "starting_structure": "a measured one from the Crystallography Open Database", "before_relaxation": {"space_group": "F-43m", "cell": {"a": 5.878}, "sites": [["Ti", "4a", 0, 0, 0], ["Ni", "4c", 0.25, 0.25, 0.25], ["Sb", "4b", 0.5, 0.5, 0.5]]}}, "measured": ["Measured at an unlisted temperature: a = 5.878 Å (Acta Physica Polonica, A 44, 147, 1973; COD 1539550). The relaxed volume is 0.6% larger."], "notes_on_the_results": {"notes": ["Relaxed TiNiSb: space group F-43m, 3 atoms in the primitive cell, 17.02 Å³ per atom, 7.42 g/cm³", "Neighbours: Ti has 4 Ni at 2.55 Å and 6 Sb at 2.94 Å. Ni has 4 Sb at 2.55 Å and 4 Ti at 2.55 Å. Sb has 4 Ni at 2.55 Å and 6 Ti at 2.94 Å.", "Formation energy: −0.526 eV per atom, from hcp Ti (space group P6_3/mmc), ferromagnetic fcc Ni (space group Fm-3m) and rhombohedral Sb (space group R-3m).", "Magnetism: no moments.", "No state is clearly lower than this one, of those found from five collinear starts.", "Band gap (MS2): none, so it is a metal. The density of states at the Fermi level, averaged over about 0.1 eV, is 0.85 per eV per atom."]}, "run_times": {"this_calculation": ["VASP, MS2 single point, 7 runs (light settings): from 78 s (3 atoms, 8×8×8 k-mesh) to 12 min (6 atoms, 256 k-points, spin-polarised) on 4 vCPUs, summing to 35 min.", "VASP, MS2 single point (6 atoms, 1,372 k-points, spin-polarised): 36 min on 16 vCPUs (AMD EPYC).", "The learned potential PET-OMat, finite-difference Hessian to precondition DFT's relaxation, 3 runs (3 atoms): 10 to 11 s each on 4 vCPUs (AMD EPYC), summing to 32 s.", "VASP, MS2 relaxation, 4 runs (3 atoms, 3 steps): from 3.8 min (7×7×7 k-mesh, spin-polarised) to 5.7 min (13×13×13 k-mesh) on 16 vCPUs, summing to 20 min.", "VASP, MS2 single point with band energies (3 atoms, 1,024 k-points, bands at 96 k-points): 7.4 min on 4 vCPUs (AMD EPYC).", "Together these used 18 vCPU-hours."]}}